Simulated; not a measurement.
{"formula": "Mn2Fe3Al3", "space_group": "Immm", "property": "magnetic ground state among collinear orders", "method": {"name": "r²SCAN", "program": "dft", "known_error": "On metals of V to Ni other than oxides and halides in our tests, it told rightly whether a magnet has a net moment or is an antiferromagnet in 82 of 96, made strong magnets' net moments 14% too large on average, and gave moments to 13 of 22 that have no magnetic order. Its competing phases and elements may have used one too. Put on one zero, their energies agreed within 0.13 meV per atom in nine of ten, but about one magnetic run in fifty ended in another state."}, "notes": ["The moments are spins alone, and a site's is that within a sphere whose radius is about 0.4 of its atom's shortest bond.", "A label such as Fe1 counts that element's sites, in the structure's order.", "r²SCAN puts the magnetic metals Cr, Fe and Co too low in energy beside many of their compounds, so one that has been made can seem unstable, most of all where that element is among its competing phases.", "r²SCAN can give a metal moments that are too large, or that the real one lacks, and can choose the wrong order."], "caution": "Some of these results are doubtful; see the notes after them.", "structure": {"cell": {"a": 3.842, "b": 3.604, "c": 15.184}, "sites": [["Mn", "4i", 0, 0, 0.246], ["Fe", "2a", 0, 0, 0], ["Fe", "4j", 0.5, 0, 0.3819], ["Al", "2c", 0.5, 0.5, 0], ["Al", "4j", 0.5, 0, 0.1281]], "relaxed_in": "r²SCAN", "starting_structure": "a calculated one from the Alexandria database"}, "values": {"magnetic_order": "antiferromagnetic", "kind_of_order_is_decided_in_this_method": true, "net_moment_μB_per_formula_unit": 0.0, "site_moments_μB": {"Mn": [3.37, -3.37], "Fe1": [2.57, -2.57], "Fe2": [2.54, -2.54]}, "list_of_orders": [{"order": "the ground state's order (spins opposed in none of the Fe1–Fe2 pairs at 2.54 Å, half of the Mn–Mn pairs at 2.64 Å and none of the Fe2–Mn pairs at 2.65 Å)", "energy_meV_per_magnetic_atom": -43}, {"order": "parallel spins", "energy_meV_per_magnetic_atom": 0}, {"order": "spins opposed in none of the Fe1–Fe2 pairs at 2.54 Å, half of the Mn–Mn pairs at 2.64 Å and all of the Fe2–Mn pairs at 2.65 Å", "energy_meV_per_magnetic_atom": 65}, {"order": "Fe opposed to Mn (spins opposed in none of the Fe1–Fe2 pairs at 2.54 Å, none of the Mn–Mn pairs at 2.64 Å and all of the Fe2–Mn pairs at 2.65 Å)", "energy_meV_per_magnetic_atom": 73}, {"order": "spins opposed in all of the Fe1–Fe2 pairs at 2.54 Å, none of the Mn–Mn pairs at 2.64 Å and none of the Fe2–Mn pairs at 2.65 Å", "energy_meV_per_magnetic_atom": 83}]}, "ground_state": {"method": "r²SCAN", "program": "dft", "energy_above_hull_meV_per_atom": 63}, "notes_on_the_results": {"notes": ["By their coarse meshes of k-points, the list's energies can be several meV off.", "The crystal's relaxation moved far from the starting structure.", "Spins are parallel out to 2.54 Å, and opposed in half of the Mn–Mn pairs at 2.64 Å and in none of the Fe2–Mn pairs at 2.65 Å.", "This is the lowest state found from 46 collinear starts. The list's distances and energies, per Mn or Fe atom, are from rougher runs with fewer k-points, on one structure close to the final one. With the two compared states relaxed and with the full k-points, this state lies 62 meV per Mn or Fe atom below the state that parallel spins led to. Some spins of a parallel start turned over by themselves, so there is no relaxed parallel state to compare with. The list leaves out further states, from +73 up.", "In its magnetic order, a distortion strains the crystal by up to 0.4% and shifts atoms by up to 0.04 Å, which is averaged out in the structure that is given."]}}